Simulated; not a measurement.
{"formula": "Nb4N3", "space_group": "I4/mmm", "property": "vacancy", "of": {"defect": "N vacancy", "site": ["N", "4d", 0, 0.5, 0.25], "charge": 0}, "method": {"name": "r²SCAN supercell, relaxed in a fixed cell", "program": "dft", "known_error": "In 25 pure metals the vacancy's energy was 0.3 eV from the measured one on average and up to 1.1 eV off; no alloy or metallic compound was checked, and of magnetic compounds only two oxides, whose O vacancies were 0.3 and 0.9 eV too high."}, "notes": ["It is in a supercell of 70 atoms that repeats every 9.7 Å.", "In the compound the chemical potential of N is at most its element's, and wherever it is lower, the vacancy costs less by as much.", "An element's sites are numbered in the order in which the structure lists them."], "values": {"formation_energy_with_its_atom_put_in_its_element_eV": 2.47, "the_same_with_no_atom_moved_eV": 2.61, "element_as": "N₂ molecules", "change_of_net_moment_muB": 0.0}, "structure": {"cell": {"a": 4.397, "c": 8.61}, "sites": [["Nb", "4c", 0, 0.5, 0], ["Nb", "4e", 0, 0, 0.2596], ["N", "2a", 0, 0, 0], ["N", "4d", 0, 0.5, 0.25]], "relaxed_in": "r²SCAN", "starting_structure": "a calculated one from the Materials Project"}, "ground_state": {"method": "r²SCAN", "program": "dft", "energy_above_hull_meV_per_atom": 80, "magnetic_order": "none"}, "notes_on_the_results": {"notes": ["Of the sites that DFT relaxed, the cheapest is N2.", "Relaxing moves the nearest atoms: 6 Nb by 0.05 Å inwards on average.", "A learned potential (PET-OMat) gave DFT its first guesses, and found no other low minimum by pushing the atoms around this vacancy. Also relaxed: N1, 0.16 eV higher (its largest move is Nb's 0.07 Å). That comparison is only on the relaxation's coarser k-points."]}, "run_times": {"this_property": ["The learned potential PET-OMat, relaxations of a supercell with a vacancy (69 atoms, 2 defect positions): 23 s on 16 vCPUs (Intel Xeon).", "r²SCAN relaxation in a fixed cell, 3 runs (3×3×3 k-mesh): from 78 s (70 atoms, 4 steps) to 1.7 min (69 atoms, 5 steps) on 16 vCPUs (AMD EPYC), summing to 4.3 min.", "r²SCAN single point, 8 runs: from 28 s (69 atoms, 3×3×3 k-mesh) to 4.8 min (69 atoms, 180 k-points) on 16 vCPUs (AMD EPYC), summing to 12 min.", "r²SCAN single point (7 atoms, 270 k-points): 10 s on 4 vCPUs (AMD EPYC).", "Together these used 4.6 vCPU-hours.", "Its runs, timed or not, include those on the perfect crystal, but not any shared ones behind its element's energy."]}}